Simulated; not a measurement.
{"molecule": "ZrMeF2", "what": "How difluoro(methyl)zirconium ionises, takes up an electron and breaks into ions, in the gas", "formula": "CH3F2Zr", "ligands": {"Me": "methyl"}, "about": "Each species is calculated as one molecule in vacuum, in its lowest form found. Molecules are chosen to fill series, and some have never been made.", "series": ["The ions of MMeF2, in the gas", "The ions of ZrF2X, in the gas", "The ions of ZrMeX2, in the gas", "The ions of ZrMe₃₋ₙFₙ, in the gas", "The ions of ZrMeFₙ, in the gas", "Ions by the loss of Me from MMeF2, in the gas", "Ions by the loss of X from ZrF2X, in the gas", "Ions by the loss of Me from ZrMeX2, in the gas", "Ions by the loss of Me from ZrMeFₙ, in the gas", "Ions by the loss of F from MMeF2, in the gas", "Ions by the loss of F from ZrF2X, in the gas", "Ions by the loss of X from ZrMeX2, in the gas", "Ions by the loss of F from ZrMeFₙ, in the gas"], "method": {"program": "PySCF 2.15.1, with density fitting. Our own code converges most of its orbitals, by direct minimisation, moves the atoms, and does some of its sums in a faster order.", "structures": "Relaxed in ωB97X-D3(BJ) and def2-TZVP (def2-SVP on C and H past 12 atoms), with core potentials beyond Kr, and with diffuse s and p functions for an anion. Differences of its forces gave the harmonic vibrations. Hirshfeld's charges and spins rest on spherical, spin-restricted Hartree–Fock atoms in their ground configurations, with fractional fillings.", "search": "A neutral's shapes, conformers and spins were searched with the learned potential OrbMol-v2, and then with DFT. Each ion was relaxed in its likely spins, first in def2-SVP, from the neutral's structure, from forms that the potential proposed and, with up to 8 atoms, from stretched and bent ones. It's the lowest form that any start reached, even if its bonds changed. Other isomers weren't searched for, and may lie lower.", "energies": "Differences of single points on those structures, with all electrons and scalar relativity (X2C), in x2c-TZVPPall with diffuse s, p and d functions (on H, x2c-TZVPall with a diffuse s). Each electronic state is the lowest found in ωB97X-D3(BJ), and the other methods start from it. Open shells are unrestricted, and so is a singlet where that was found to lower it. The main method is ωB97M-V, whose VV10 term is added after convergence, and B2GP-PLYP is a double hybrid. Each species has the spin that is lowest in ωB97M-V, unless all three other functionals put another lower. PBE0, and r²SCAN more so, tend to spread a hole or an extra electron too widely, which makes such ions too stable. An anion counts only if it holds its electron, in ωB97M-V and at its own structure, since the energy of one that doesn't depends on the basis.", "CCSD(T)": "On BHandHLYP's determinant of the same state, in x2c-QZVPPall with diffuse s to f functions (on H, x2c-TZVPPall with diffuse s and p). The empty orbitals are cut to the natural ones with fillings over about 10⁻⁴, and MP2 adds the rest. The valence is correlated, with the outer core of groups 1 to 12 and the filled d shell of groups 13 and 14. It isn't extrapolated to a complete basis.", "shared_terms": "Every method's value includes the same spin–orbit shift, from two-component X2C with Boettger's screening, in a split-valence basis, with 30% exact and 70% non-collinear Slater exchange, whose spin part is scaled where a transition metal's spin would otherwise change. In tests that scaling itself lowered a state by up to 0.14 eV (2% of an ionisation energy), and which states had it isn't recorded. The shift can also miss much of a degenerate level's lowering, which matters most in small radicals of heavy metals. Adiabatic values and thresholds are for 0 K, with the same unscaled zero-point energies. Vertical ones have none. An affinity is positive where the anion lies below the neutral.", "neutrals_whose_search_was_refined_in_PBE0-D3(BJ)_in_dft": ["ZrF2", "CH3"]}, "checks_against_measurements": ["On 24 measured vertical ionisation energies of transition metals' compounds (d⁰ and d¹⁰ halides and oxides, metallocenes and two carbonyls), ωB97M-V is off by a mean of 0.22 eV (2.3%), which passes the limit of 5% that was set beforehand, as do its trends. It had no case like this one, so this counts as unchecked.", "On 23 measured adiabatic ionisation energies of transition metals' compounds (small oxides, carbonyls, Cp compounds and three monofluorides), ωB97M-V is off by a mean of 0.22 eV (2.9%), which passes the limit of 5% that was set beforehand, as do its trends. It had no case like this one, so this counts as unchecked.", "On 36 measured adiabatic electron affinities of transition metals' compounds (mostly oxides and carbonyls, with only two halides), ωB97M-V is off by a mean of 0.20 eV (9.8%), which passes the limit of 12% that was set beforehand, as do its trends. It had no case like this one, so this counts as unchecked.", "On 14 measured vertical detachment energies (two thirds of them of metal halides' closed-shell anions), ωB97M-V is off by a mean of 0.13 eV (2.7%), but that is too few to judge. It gave no value for 1 more. Its mean signed error is -2.0%, and its largest is 0.22 eV. Its differences between related molecules are 17% off, and 5 of the 5 that are clearly not zero have the right sign. The other methods' mean errors are PBE0-D3(BJ) 11.1% on 14, r²SCAN-D4 15.0% on 14, B2GP-PLYP-D3(BJ) 5.4% on 14, CCSD(T) 1.2% on 14.", "On 16 measured thresholds of dissociative ionisation (of halomethanes, three hydrides and three carbonyls), ωB97M-V is off by a mean of 0.25 eV (2.1%), which passes the limit of 3% that was set beforehand, as do its trends. It had no case like this one, so this counts as unchecked.", "Vertical affinities and the other thresholds have no check of their own."], "check_of_the_search": "120 of these molecules, of up to 25 atoms, were drawn at random and calculated again from other starts, with twice the search. Of 63 main-group ones, 59 kept their ionisation energies and adiabatic affinity within 0.05 eV (about 0.5% of an ionisation energy), and in 1 a value changed by over 0.2 eV or only one search found the ion. Of 57 with a transition metal, 54 kept their ionisation energies and adiabatic affinity within 0.05 eV (about 0.5% of an ionisation energy), and in none a value changed by over 0.2 eV or only one search found the ion.", "check_in_a_second_code": "Psi4 1.11 repeated ωB97M-V's single points for 56 small molecules drawn at random, from its own first guess and with no search for the electronic state. Of 99 adiabatic ionisation energies and affinities, 88 agree within 0.02 eV (about 0.2% of an ionisation energy, or 1% of an affinity), and 9 differ by over 0.1 eV. In 8 of those Psi4's total energies are the higher, as they would be if it stopped in a higher state. The median difference is 0.3 meV. ", "doubts": ["Some of these results are doubtful; see the notes after them."], "ionisation": {"vertical_ionisation_energy": {"eV": {"ωB97M-V": 7.56, "PBE0-D3(BJ)": 7.6, "r²SCAN-D4": 7.55, "B2GP-PLYP-D3(BJ)": 7.6, "CCSD(T)": 7.62}, "agreement": "They agree on its sign, and span 0.07 eV (1% of ωB97M-V's).", "of_which_eV": {"spin–orbit": 0.0}}, "adiabatic_ionisation_energy": {"eV": {"ωB97M-V": 7.25, "PBE0-D3(BJ)": 7.25, "r²SCAN-D4": 7.2, "B2GP-PLYP-D3(BJ)": 7.29, "CCSD(T)": 7.31}, "agreement": "They agree on its sign, and span 0.11 eV (2% of ωB97M-V's).", "of_which_eV": {"zero-point": 0.03, "spin–orbit": 0.0}}, "the_ion's_relaxation_from_the_neutral's_structure_in_ωB97M-V_eV": -0.33, "the_orbital_that_is_emptied_in_ωB97M-V": {"percent_on": {"Zr 4d": 62, "Zr 5s": 30, "beyond the free atoms' filled and partly filled shells": 5}, "rms_radius_Å": 1.6, "without_that_electron_it_is_a": "singlet"}}, "attachment": {"vertical_electron_affinity": {"eV": {"ωB97M-V": 0.71, "PBE0-D3(BJ)": 0.64, "r²SCAN-D4": 0.58, "B2GP-PLYP-D3(BJ)": 0.75, "CCSD(T)": 0.87}, "agreement": "They agree on its sign, and span 0.29 eV (41% of ωB97M-V's).", "of_which_eV": {"spin–orbit": 0.0}}, "adiabatic_electron_affinity": {"eV": {"ωB97M-V": 0.8, "PBE0-D3(BJ)": 0.69, "r²SCAN-D4": 0.64, "B2GP-PLYP-D3(BJ)": 0.83, "CCSD(T)": 0.95}, "agreement": "They agree on its sign, and span 0.31 eV (39% of ωB97M-V's).", "of_which_eV": {"zero-point": 0.03, "spin–orbit": 0.0}}, "anion's_vertical_detachment_energy": {"eV": {"ωB97M-V": 0.83, "PBE0-D3(BJ)": 0.75, "r²SCAN-D4": 0.69, "B2GP-PLYP-D3(BJ)": 0.85, "CCSD(T)": 0.97}, "agreement": "They agree on its sign, and span 0.28 eV (34% of ωB97M-V's).", "of_which_eV": {"spin–orbit": 0.0}}, "the_ion's_relaxation_from_the_neutral's_structure_in_ωB97M-V_eV": -0.06, "the_extra_electron's_orbital_in_the_relaxed_anion_in_ωB97M-V": {"percent_on": {"Zr 4d": 51, "Zr 5s": 44, "beyond the free atoms' filled and partly filled shells": 4}, "rms_radius_Å": 2.2, "without_that_electron_it_is_a": "doublet"}}, "breaking": {"a_threshold_is": "The least energy that an electron has to bring, for two parts at rest in their lowest forms. An ion can appear later than that, since no barrier or rate of breaking is calculated, and attachment happens only at the molecule's resonances, which aren't calculated either. A negative threshold means that the step gives out energy. To break a bond into neutrals or an ion pair, an electron usually has to excite the molecule first, which can take several eV more than the energy given. Only the breaks that are listed were calculated, and another, such as one within a ligand or the loss of H2 or HX, may need less.", "breaks": [{"parts": [{"species": "ZrF2", "name": "zirconium difluoride", "spins": {"ZrF2": "triplet"}, "notes": ["Its ions weren't calculated here."]}, {"species": "CH3", "name": "methyl radical", "spins": {"CH3": "doublet", "CH3⁺": "singlet", "CH3⁻": "singlet"}, "in_ωB97M-V_eV": {"adiabatic ionisation energy": 9.74, "adiabatic electron affinity": 0.05}}], "thresholds": [{"bond dissociation energy at 0 K": "ZrMeF2 → ZrF2 + CH3", "eV": {"ωB97M-V": 3.25, "PBE0-D3(BJ)": 3.15, "r²SCAN-D4": 3.03, "B2GP-PLYP-D3(BJ)": 3.2, "CCSD(T)": 3.22}, "agreement": "They agree on its sign, and span 0.22 eV (7% of ωB97M-V's).", "of_which_eV": {"zero-point": -0.12, "spin–orbit": -0.01}}, {"dissociative ionisation": "e⁻ + ZrMeF2 → ZrF2 + CH3⁺ + 2 e⁻", "eV": {"ωB97M-V": 12.99, "PBE0-D3(BJ)": 13.14, "r²SCAN-D4": 13.19, "B2GP-PLYP-D3(BJ)": 12.97, "CCSD(T)": 13.03}, "agreement": "They agree on its sign, and span 0.22 eV (2% of ωB97M-V's).", "of_which_eV": {"zero-point": -0.08, "spin–orbit": -0.01}, "dissociation_energy_of_ZrMeF2⁺_into_these_in_ωB97M-V_eV": 5.74}, {"dissociative attachment": "e⁻ + ZrMeF2 → ZrF2 + CH3⁻", "eV": {"ωB97M-V": 3.2, "PBE0-D3(BJ)": 3.22, "r²SCAN-D4": 3.16, "B2GP-PLYP-D3(BJ)": 3.24, "CCSD(T)": 3.17}, "agreement": "They agree on its sign, and span 0.08 eV (3% of ωB97M-V's).", "of_which_eV": {"zero-point": -0.15, "spin–orbit": -0.01}, "dissociation_energy_of_ZrMeF2⁻_into_these_in_ωB97M-V_eV": 4.0}]}, {"parts": [{"species": "ZrMeF", "name": "fluoro(methyl)zirconium", "spins": {"ZrMeF": "triplet", "ZrMeF⁺": "doublet", "ZrMeF⁻": "doublet"}, "in_ωB97M-V_eV": {"adiabatic ionisation energy": 6.58, "adiabatic electron affinity": 0.89}}, {"species": "F", "name": "fluorine atom", "spins": {"F": "doublet", "F⁺": "triplet", "F⁻": "singlet"}, "in_ωB97M-V_eV": {"adiabatic ionisation energy": 17.43, "adiabatic electron affinity": 3.34}}], "thresholds": [{"bond dissociation energy at 0 K": "ZrMeF2 → ZrMeF + F", "eV": {"ωB97M-V": 6.98, "PBE0-D3(BJ)": 6.79, "r²SCAN-D4": 6.92, "B2GP-PLYP-D3(BJ)": 6.98, "CCSD(T)": 7.03}, "agreement": "They agree on its sign, and span 0.24 eV (3% of ωB97M-V's).", "of_which_eV": {"zero-point": -0.06, "spin–orbit": 0.0}}, {"dissociative ionisation": "e⁻ + ZrMeF2 → ZrMeF⁺ + F + 2 e⁻", "eV": {"ωB97M-V": 13.56, "PBE0-D3(BJ)": 13.45, "r²SCAN-D4": 13.57, "B2GP-PLYP-D3(BJ)": 13.59, "CCSD(T)": 13.67}, "agreement": "They agree on its sign, and span 0.22 eV (2% of ωB97M-V's).", "of_which_eV": {"zero-point": -0.05, "spin–orbit": 0.0}, "dissociation_energy_of_ZrMeF2⁺_into_these_in_ωB97M-V_eV": 6.3}, {"dissociative ionisation": "e⁻ + ZrMeF2 → ZrMeF + F⁺ + 2 e⁻", "eV": {"ωB97M-V": 24.41, "PBE0-D3(BJ)": 24.22, "r²SCAN-D4": 24.44, "B2GP-PLYP-D3(BJ)": 24.35, "CCSD(T)": 24.35}, "agreement": "They agree on its sign, and span 0.22 eV (1% of ωB97M-V's).", "of_which_eV": {"zero-point": -0.06, "spin–orbit": 0.0}, "dissociation_energy_of_ZrMeF2⁺_into_these_in_ωB97M-V_eV": 17.15}, {"dissociative attachment": "e⁻ + ZrMeF2 → ZrMeF⁻ + F", "eV": {"ωB97M-V": 6.09, "PBE0-D3(BJ)": 6.06, "r²SCAN-D4": 6.18, "B2GP-PLYP-D3(BJ)": 6.18, "CCSD(T)": 6.0}, "agreement": "They agree on its sign, and span 0.18 eV (3% of ωB97M-V's).", "of_which_eV": {"zero-point": -0.09, "spin–orbit": -0.02}, "dissociation_energy_of_ZrMeF2⁻_into_these_in_ωB97M-V_eV": 6.89}, {"dissociative attachment": "e⁻ + ZrMeF2 → ZrMeF + F⁻", "eV": {"ωB97M-V": 3.64, "PBE0-D3(BJ)": 3.57, "r²SCAN-D4": 3.63, "B2GP-PLYP-D3(BJ)": 3.63, "CCSD(T)": 3.69}, "agreement": "They agree on its sign, and span 0.12 eV (3% of ωB97M-V's).", "of_which_eV": {"zero-point": -0.06, "spin–orbit": 0.0}, "dissociation_energy_of_ZrMeF2⁻_into_these_in_ωB97M-V_eV": 4.44}, {"ion pair": "e⁻ + ZrMeF2 → ZrMeF⁺ + F⁻ + e⁻", "eV": {"ωB97M-V": 10.22, "PBE0-D3(BJ)": 10.23, "r²SCAN-D4": 10.28, "B2GP-PLYP-D3(BJ)": 10.24, "CCSD(T)": 10.33}, "agreement": "They agree on its sign, and span 0.11 eV (1% of ωB97M-V's).", "of_which_eV": {"zero-point": -0.05, "spin–orbit": 0.0}}]}], "notes": ["Some or all of the channels that give an ion of ZrF2 are missing here, and they may need much less than those given."]}, "structures": [{"species": "ZrMeF2", "spin": "doublet", "⟨S²⟩_in_ωB97M-V": 0.75, "starts_relaxed": {"by the learned potential": 24, "by DFT": 5}, "in_ωB97X-D3(BJ)": {"parts": [{"part": "Zr", "count": 1, "Hirshfeld_charge_e": 0.78, "Hirshfeld_spin": 0.96}, {"part": "Me", "count": 1, "distances_Å": {"Zr–C": 2.215}, "Hirshfeld_charge_e": -0.2, "Hirshfeld_spin": 0.02}, {"part": "F", "count": 2, "distances_Å": {"Zr–F": 1.916}, "Hirshfeld_charge_e": -0.29, "Hirshfeld_spin": 0.01}], "angles_degrees": {"C–Zr–F": [116], "F–Zr–F": [124]}, "zero_point_energy_eV": 1.015, "harmonic_wavenumbers_cm⁻¹": "65 75 137 154 365 483 526 636 666 1190 1428 1434 3004 3090 3128", "atoms_Å": "Zr 0.000 0.000 0.000; C 0.205 0.085 -2.204; H -0.391 0.879 -2.667; H 1.240 0.193 -2.545; H -0.170 -0.873 -2.601; F -1.574 0.826 0.717; F 1.627 -0.250 0.983"}}, {"species": "ZrMeF2⁺", "spin": "singlet", "spins_relaxed": ["singlet", "triplet"], "starts_relaxed": {"by the learned potential": 26, "by DFT": 8}, "in_ωB97X-D3(BJ)": {"parts": [{"part": "Zr", "count": 1, "Hirshfeld_charge_e": 1.36}, {"part": "Me", "count": 1, "distances_Å": {"Zr–C": 2.126}, "Hirshfeld_charge_e": 0.01}, {"part": "F", "count": 2, "distances_Å": {"Zr–F": 1.847}, "Hirshfeld_charge_e": -0.18}], "angles_degrees": {"C–Zr–F": [105], "F–Zr–F": [112]}, "zero_point_energy_eV": 1.041, "harmonic_wavenumbers_cm⁻¹": "38 139 155 163 421 536 582 748 752 1229 1386 1398 3017 3110 3111", "atoms_Å": "Zr 0.000 0.000 0.000; C -0.199 0.304 -2.095; H -0.907 1.117 -2.305; H -0.540 -0.617 -2.587; H 0.768 0.579 -2.533; F 0.644 1.598 0.666; F 1.230 -1.367 0.176"}}, {"species": "ZrMeF2⁻", "spin": "singlet", "spins_relaxed": ["singlet", "triplet"], "electronic_energies_of_other_low_spins_over_this_one_eV": {"triplet": {"ωB97M-V": 0.44, "PBE0-D3(BJ)": 0.28, "r²SCAN-D4": 0.24, "B2GP-PLYP-D3(BJ)": 0.5}}, "starts_relaxed": {"by the learned potential": 44, "by DFT": 14}, "in_ωB97X-D3(BJ)": {"parts": [{"part": "Zr", "count": 1, "Hirshfeld_charge_e": 0.07}, {"part": "Me", "count": 1, "distances_Å": {"Zr–C": 2.258}, "Hirshfeld_charge_e": -0.38}, {"part": "F", "count": 2, "distances_Å": {"Zr–F": 1.958}, "Hirshfeld_charge_e": -0.35}], "angles_degrees": {"C–Zr–F": [116, 120], "F–Zr–F": [125]}, "zero_point_energy_eV": 0.985, "harmonic_wavenumbers_cm⁻¹": "66 82 115 132 329 415 476 564 597 1118 1430 1436 2981 3055 3089", "atoms_Å": "Zr 0.000 0.000 0.000; C 0.124 -0.123 -2.252; H -0.768 0.235 -2.782; H 0.977 0.502 -2.564; H 0.319 -1.156 -2.574; F -1.484 0.968 0.833; F 1.380 -0.972 0.986"}}], "notes_on_the_results": {"doubts": ["The singlet of ZrF2 lies too close to its triplet to be sure of its spin.", "The singlet of ZrMeF lies too close to its triplet to be sure of its spin.", "In the reference determinant of B2GP-PLYP-D3(BJ), ZrMeF⁻ is a mixture of spins (⟨S²⟩ is 1.04, against 0.75 for a pure doublet), which makes B2GP-PLYP-D3(BJ) less sure."]}, "run_times": ["search over shapes, conformers and spins, with the learned potential OrbMol-v2, 2 runs (6 to 7 atoms): 15 to 24 s each on 4 vCPUs (AMD EPYC).", "ωB97X-D3(BJ) relaxations of a neutral species, with its vibrations, and its single points in four functionals and with spin–orbit coupling, and its ions at that structure, its Hartree–Fock orbitals and its dipole in small fields, in PySCF, 4 runs (1 to 7 atoms): 14 to 1,134 s each on 4 vCPUs (AMD EPYC, Intel Xeon).", "CCSD(T) in a quadruple-zeta basis, in PySCF, 6 runs (7 atoms): 67 to 292 s each on 16 vCPUs (AMD EPYC).", "search over the ions' shapes, conformers and spins, with the learned potential OrbMol-v2, 3 runs (4 to 7 atoms): 24 to 33 s each on 4 vCPUs (AMD EPYC, Intel Xeon).", "ωB97X-D3(BJ) relaxations of a cation, with its vibrations, and its single points in four functionals and with spin–orbit coupling, in PySCF, 4 runs (1 to 7 atoms): 10 to 278 s each on 4 vCPUs (AMD EPYC, Intel Xeon).", "ωB97X-D3(BJ) relaxations of an anion, with its vibrations, and its single points in four functionals and with spin–orbit coupling, in PySCF, 4 runs (1 to 7 atoms): 13 to 800 s each on 4 vCPUs (AMD EPYC).", "ωB97X-D3(BJ) relaxations of a neutral species, with its vibrations, and its single points in four functionals and with spin–orbit coupling, in PySCF (3 atoms): 160 s on 4 vCPUs (AMD EPYC).", "CCSD(T) in a quadruple-zeta basis, in PySCF, 4 runs (3 to 6 atoms): 51 to 662 s each on 8 vCPUs (AMD EPYC).", "CCSD(T) in a quadruple-zeta basis, in PySCF, 6 runs (1 to 4 atoms): 7 to 14 s each on 4 vCPUs (AMD EPYC)."]}